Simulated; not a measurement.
{"formula": "CuAlCl4", "space_group": "P-42c", "property": "point defect", "of": {"defect": "Al on Cu's site"}, "method": {"name": "r²SCAN supercell at one k-point, searched from several starting structures in PBEsol, corrected for its size, and set against HSE06's band edges", "program": "VASP 6.6.1, with our DFT code for the band edges and the permittivity, and pydefect 0.10.1 for the correction"}, "notes": ["Charges from +2 to 0 were calculated, in a supercell of 48 atoms whose images lie 10.9 Å apart. There, at one mean-value k-point, away from Γ, VASP relaxed twelve defect structures with PBEsol, and then, with r²SCAN, the best at each charge that the defect held. A relaxation stops, often at its first step in the second functional, once it is predicted to gain under 4 meV more in the first or 8 meV in the second, and that gain is counted. One that runs out of steps may have up to 50 meV left. The size correction (after Kumagai and Oba) uses a static permittivity of 4.1 to 5.4 by axis.", "Cl₂ is taken as no richer than at 1000 K and 1 bar, and all else is at 0 K.", "The remaining notes are on the crystal's structure and ground state.", "r²SCAN puts Cu's and Ag's filled d levels too high, so such a compound's gap is typically 1 to 2 eV too narrow, and can close."], "caution": "Some of these results are doubtful; see the notes after them.", "values": {"host_band_gap_eV": 4.49, "stable_charges": [2, 1, 0], "further_charges_may_be_stable": true, "transition_levels": [{"charges": "+2/+1", "above_valence_band_eV": 1.69, "below_conduction_band_eV": 2.8}, {"charges": "+1/0", "above_valence_band_eV": 1.72, "below_conduction_band_eV": 2.78}], "formation_energy_with_fermi_level_at_valence_band_top_eV": {"+2": 1.1, "+1": 2.79, "0": 4.51}, "formation_energy_with_fermi_level_in_mid_gap_eV": 4.51, "growth_for_these_energies": {"favours_the_defect": "most", "chemical_potentials_from_elements_at_0_K_eV": {"Al": -3.33, "Cu": 0.0}, "in_equilibrium_with": ["elemental Cu", "solid AlCl₃ from the Materials Project"]}, "opposite_growth": {"chemical_potentials_from_elements_at_0_K_eV": {"Al": -3.58, "Cu": -0.02}, "in_equilibrium_with": ["Cl₂ gas at 1000 K and 1 bar", "solid Cu₃Cl₄ from OQMD"], "adds_to_formation_energy_eV": 0.23}, "unpaired_electrons": {"+2": 0, "+1": 1, "0": 0}, "capture_of_a_carrier": {"charge_before": 1, "captures": "electron", "zero_phonon_line_eV": 2.78, "relaxation_energy_eV": 1.51, "mean_phonon_energy_meV": 29, "huang_rhys_factor": 52.0, "classical_barrier_to_nonradiative_capture_eV": 0.26, "emission_peak_if_radiative_eV": 1.26, "emission_width_at_300_K_eV": 0.69}}, "structure": {"cell": {"a": 5.432, "c": 10.016}, "sites": [["Cu", "2e", 0, 0, 0], ["Al", "2b", 0.5, 0, 0.25], ["Cl", "8n", 0.2329, 0.2711, 0.6278]], "relaxed_in": "r²SCAN", "starting_structure": "a calculated one from the Materials Project"}, "ground_state": {"method": "r²SCAN", "program": "our DFT code", "energy_above_hull_meV_per_atom": 0, "magnetic_order": "none"}, "notes_on_the_results": {"notes": ["Aligned by the mean electrostatic potential, HSE06's valence-band top lies 1.21 eV below r²SCAN's, and its conduction-band bottom 0.23 eV above r²SCAN's, whose gap is 3.05 eV with the supercell's settings. Unless it is said below, a deep level stays put while those edges move, so its depth changes by that edge's shift.", "At a charge of +2, it has 4 Cl at 2.17 Å, where Cu had 4 Cl at 2.33 Å. At a charge of +1, with one unpaired electron and 49% of the atoms' spin on one Al, it has 4 Cl at 2.35 to 2.43 Å, where Cu had 4 Cl at 2.33 Å, and lies 0.5 Å off the site. At a charge of 0, it has 4 Cl at 2.69 to 3.25 Å and 1 Al at 3.24 Å, where Cu had 4 Cl at 2.33 Å, and lies 1.3 Å off the site.", "At a charge of +1 the defect can capture an electron from the conduction-band bottom, which frees 2.78 eV. The atoms then move, by 7.2 amu^½ Å in mass-weighted distance, and give 1.51 eV to phonons, so the emission peaks at 1.26 eV. Of that relaxation, 0.21 eV is the correction for the cell's size, mostly for the ions' polarisation beyond it. The motion and its forces are only those within the cell. By the forces that set off that motion, the phonons' mean energy is 29 meV, and so the Huang–Rhys factor is 52. That makes the band 0.49 eV wide at half its height in the cold, and 0.69 eV at 300 K. The two states' parabolas cross 0.26 eV up, which is the classical barrier to capture without light. Any error in HSE06's gap passes into these energies. Stiff modes rule the phonons' mean energy, so the Huang–Rhys factor is a lower bound. The electron is taken from its band's edge, though by this method it first traps itself in this crystal, by 0.64 eV, which would lower the zero-phonon line by as much. In our tests in GaN, this method's emission peaks were 0.15 to 0.9 eV too low.", "No run was made at a negative charge, since the search stops where PBEsol shows no level of the defect's own for more electrons, so such a state isn't ruled out.", "The size correction reaches 1.8 eV, so the energy at a charge of +2 is less sure. The charge +1 is stable by only 0.01 eV, which is within this method's error, so it may not be stable at all. Only the nearest neighbours are listed, so longer bonds may be left out. HSE06 often makes so wide a gap too narrow, by a few tenths of an eV or, in the widest, by over 2 eV, so levels may lie further from one edge or both than is given, and one just inside the true gap may be missed. The edges' error also passes into the formation energies of charged states, and of those with a shallow or localised carrier."], "on_the_method": {"known_error": "This sort of defect wasn't checked systematically, but donors' levels deeper than 0.1 eV were 0.4 eV from measured ones on average, and anion vacancies' 0.6 eV; formation energies were 0.5 eV off for Schottky and Frenkel pairs, nearly all in halides, and a like calculation of neutral oxygen vacancies was 0.8 eV off."}}, "run_times": {"this_property": ["Our DFT code, r²SCAN single point (12 atoms, 36 k-points): 6 s on 4 vCPUs (Intel Xeon 6975P-C).", "Our DFT code, HSE06 single point with band energies (12 atoms, 18 k-points, bands at 1 k-point): 29 s on 16 vCPUs (AMD EPYC).", "Our DFT code, r²SCAN single point with band energies (12 atoms, 64 k-points, bands at 4 k-points): 13 s on 4 vCPUs (AMD EPYC).", "Our DFT code, r²SCAN DFPT Γ-point phonons, permittivity and Born charges with their ground state (12 atoms, 36 k-points, further k-points of its own for the field's response): 62 s on 4 vCPUs (Intel Xeon 6975P-C).", "pydefect, finite-size charge corrections, 10 runs: 2 to 4 s each on 4 vCPUs, summing to 34 s.", "Its runs, timed or not, include those on the perfect crystal, and any on an element, but not those behind its hull of competing phases."]}}